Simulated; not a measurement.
{"formula": "ScCo2Si3", "space_group": "C2/m", "property": "electric field gradients and quadrupole couplings", "method": {"name": "r²SCAN", "program": "dft", "known_error": "In our tests on 74 crystals, 83 quadrupole couplings of various elements lay typically 10% from the measured ones, and within 25% four times in five, though small ones can be far off."}, "notes": ["The gradients are for atoms at rest. Vzz is the tensor's principal value of largest size. A coupling is the size of eQVzz/h, for the isotope's tabulated quadrupole moment Q (Stone, IAEA, INDC(NDS)-0833, 2021). A site's number counts its element's sites in the structure's order.", "The remaining notes are on the crystal's structure and ground state.", "r²SCAN puts the magnetic metals Cr, Fe and Co too low in energy beside many of their compounds, so one that has been made can seem unstable, most of all where that element is among its competing phases."], "caution": "Some of these results are doubtful; see the notes after them.", "structure": {"cell": {"a": 14.921, "b": 3.654, "c": 8.958, "beta": 103.96}, "sites": [["Sc", "2a", 0, 0, 0], ["Sc", "4i", 0.1467, 0, 0.6987], ["Co", "4i", 0.2088, 0, 0.0855], ["Co", "4i", 0.3552, 0, 0.5579], ["Co", "4i", 0.4955, 0, 0.2369], ["Si", "2d", 0, 0.5, 0.5], ["Si", "4i", 0.053, 0, 0.3599], ["Si", "4i", 0.2262, 0, 0.3686], ["Si", "4i", 0.3581, 0, 0.0729], ["Si", "4i", 0.3595, 0, 0.8113]], "relaxed_in": "r²SCAN", "starting_structure": "a calculated one from the Alexandria database"}, "values": {"sites": {"Sc1": {"Vzz_1e21_V_per_m2": 1.57, "asymmetry": 0.39, "Vzz_axis": "towards a neighbouring Co", "isotope": "45Sc", "quadrupole_coupling_size_MHz": 8.34, "highest_NQR_line_MHz": 1.76}, "Sc2": {"Vzz_1e21_V_per_m2": 1.33, "asymmetry": 0.99, "isotope": "45Sc", "quadrupole_coupling_size_MHz": 7.08, "highest_NQR_line_MHz": 1.36}, "Co1": {"Vzz_1e21_V_per_m2": -3.47, "asymmetry": 0.23, "isotope": "59Co", "quadrupole_coupling_size_MHz": 35.3, "highest_NQR_line_MHz": 7.52}, "Co2": {"Vzz_1e21_V_per_m2": -3.88, "asymmetry": 0.28, "isotope": "59Co", "quadrupole_coupling_size_MHz": 39.4, "highest_NQR_line_MHz": 8.39}, "Co3": {"Vzz_1e21_V_per_m2": -2.55, "asymmetry": 0.92, "isotope": "59Co", "quadrupole_coupling_size_MHz": 25.9, "highest_NQR_line_MHz": 5.04}, "Si1": {"Vzz_1e21_V_per_m2": 2.9, "asymmetry": 0.3}, "Si2": {"Vzz_1e21_V_per_m2": 5.75, "asymmetry": 0.35}, "Si3": {"Vzz_1e21_V_per_m2": -2.56, "asymmetry": 0.33}, "Si4": {"Vzz_1e21_V_per_m2": -4.01, "asymmetry": 0.51}, "Si5": {"Vzz_1e21_V_per_m2": -2.21, "asymmetry": 0.4}}}, "ground_state": {"method": "r²SCAN", "program": "dft", "energy_above_hull_meV_per_atom": 54, "magnetic_order": "none"}, "notes_on_the_results": {"notes": ["At Co1, Co2, Co3, Si1, Si2, Si3, Si4 and Si5, a coarser mesh of k-points may change the gradient by up to a quarter, or by 0.04 × 10²¹ V/m² where it is small.", "Where the asymmetry is near 1, Vzz's sign and axis say little."]}, "run_times": {"this_property": ["r²SCAN single point with electric field gradients, 2 runs (18 atoms): 38 s (432 k-points) and 69 s (960 k-points) on 16 vCPUs (Intel Xeon)."]}}